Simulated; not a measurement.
{"material": "Pm-3m NiAl(111) on Fm-3m Ir(111)", "family": "joints between two conductors", "design": {"substrate": "Ir", "film": "NiAl", "fit": 1}, "method": "One abrupt interface between two stoichiometric slabs in vacuum, at 0 K, with the film strained to the substrate. Indices are on the axes of each space group's standard setting. Each crystal was relaxed beforehand in r²SCAN+rVV10 in VASP. The learned potential PET-MAD ranked its faces and endings, and with D3 chose the arrangement, and but for magnetic metals and some other magnets set the film's thinning and inner displacements and each slab's far face, which DFT holds as they are. r²SCAN+rVV10 in our DFT code (PAW, 480 eV, dipole correction) relaxed up to 6 Å on each side of the interface, and the same atoms of each slab alone, for up to three pairs of endings. The values are those of the pair with the highest work of separation less the cost of its two cuts, which is the potential's less what the bare slabs gain in DFT.", "check_against_measurements": {"summary": "The works were compared with published values for 30 pairs. The 6 pairs of solid elements, whose values rest on estimated surface energies, were 0.27 J/m² off (root mean square), but the 24 of a metal on a carbide, nitride or boride, mostly measured as liquid drops and then raised by 28% (the median by which the solid metals' calculated surface energies exceed their liquids' measured surface tensions), were 1.3 J/m² too high on average, and their differences hardly beat predicting none (1.15 against 1.26 J/m²). The work functions of 41 faces, nearly all of elements, were 0.31 eV off, and 0.11 eV too low on average. Works between other compounds, and the distance, are unchecked. About a fifth of the library was added after this comparison: most of its magnets, ordered alloys and semimetals, every crystal of over 24 atoms, and those with Pr, Nd or a noble gas.", "properties": {"work of separation": {"bar": "missed, with an error in a change of 1.18 J/m², against a bar of 0.45 and 1.44 for predicting no change", "least_change_taken_as_resolved": "1.45 J/m²"}, "contact potential": {"bar": "missed, with an error in a change of 0.41 eV, against a bar of 0.30 and 0.82 for predicting no change", "least_change_taken_as_resolved": "0.45 eV"}}}, "warnings": ["Nothing tests how far the two crystals would react in time, or whether this interface could be grown. Other faces, endings or oxygen contents can give very different values."], "substrate": {"formula": "Ir", "space_group": "Fm-3m", "lattice_lengths_A": [3.833, 3.833, 3.833], "face": "(111)", "cells_in_the_ending": 1, "outer_planes_before_relaxing": "Ir, Ir at 2.2 Å", "bare_work_function_eV": 5.63}, "film": {"formula": "NiAl", "space_group": "Pm-3m", "lattice_lengths_A": [2.857, 2.857, 2.857], "face": "(111)", "cells_in_the_ending": 1, "outer_planes_before_relaxing": "Al, Ni at 0.8 Å, Al at 1.6 Å, Ni at 2.5 Å", "on_the_relaxed_bare_face": "each element's outermost atom lies at a depth of 0.0 Å for Al and 0.8 Å for Ni", "note": "The lattice lengths are the unstrained crystal's, and the bare levels the strained film's.", "bare_work_function_eV": 4.26}, "fit": "4 cells of NiAl(111) on 9 of Ir(111), with [1-10] along [10-1], in 57.2 Å² and 110 atoms; the film is strained by +0.6% and +0.6% in the plane and +0.0% along its normal", "values": {"work_of_separation_J_per_m2": 4.2, "shortest_distance_across_A": 2.35, "contact_potential_eV": -1.36}, "standard_errors": {"contact_potential_eV": 0.08}, "definitions": {"work_of_separation_J_per_m2": "The energy to part the interface into two relaxed slabs, with the film still strained.", "shortest_distance_across_A": "The shortest distance between an atom of the substrate and one of the film.", "contact_potential_eV": "The film's work function less the substrate's, on the bare faces that join.", "standard_errors": "Rough allowances for tied endings, a field in a slab, charge in r²SCAN's bands or a semimetal's gap on the k-mesh. They aren't statistical, and leave out the method's own error."}, "search": ["the learned potential PET-MAD, with D3's dispersion, relaxed 32 placings of 2 pairs of endings, and has a work of separation of 4.43 J/m² for this one", "NiAl ends, before relaxing and in one cell of its face, in Al, Ni at 0.8 Å, Al at 1.6 Å, Ni at 2.5 Å"], "other_endings": ["in the same DFT with NiAl ending in Ni, Al at 0.8 Å, Ni at 1.6 Å, Al at 2.5 Å, which ranks 0.00 J/m² behind: contact potential −1.21 eV and work of separation 4.19 J/m², with a bare work function of 4.42 eV for NiAl and Ni–Ir nearest across (its joined cell's furthest atom, of Al, moved 0.41 Å)", "another pair of endings ties with the first, in this ranking or in the potential's alone, so its values could have come first"], "bonding": "shortest distance across 2.35 Å (Al–Ir, the film's atom first); contacts within 1.17 times their covalent radii and 0.7 Å of both atoms' shortest: Al–Ir 21.0 per nm² at 2.35–2.60 Å, Ni–Ir 10.5 per nm² at 2.72–2.85 Å", "structure": {"cell_A": [[8.13, 0.0, 0.0], [-4.065, 7.041, 0.0], [0.0, 0.0, 38.4]], "symbols": "Ir Ir Ir Ir Ir Ir Ir Ir Ir Ir Ir Ir Ir Ir Ir Ir Ir Ir Ir Ir Ir Ir Ir Ir Ir Ir Ir Ir Ir Ir Ir Ir Ir Ir Ir Ir Ir Ir Ir Ir Ir Ir Ir Ir Ir Ir Ir Ir Ir Ir Ir Ir Ir Ir Ni Al Ni Al Ni Al Ni Al Ni Al Ni Al Ni Al Ni Al Ni Al Ni Al Ni Al Ni Al Ni Al Ni Al Ni Al Ni Al Ni Al Ni Al Ni Al Ni Al Ni Al Ni Al Ni Al Ni Al Ni Al Ni Al Ni Al Ni Al", "substrate_atoms": 54, "positions_from_the_learned_potential_A": [[1.36, 0.78, 7.56], [0.0, 1.56, 9.72], [0.0, 0.0, 11.92], [1.34, 0.77, 14.16], [-0.02, 1.56, 16.4], [-4.04, 7.03, 18.71], [0.0, 3.13, 7.56], [-1.35, 3.91, 9.72], [-1.36, 2.35, 11.92], [-0.02, 3.13, 14.16], [-1.36, 3.91, 16.42], [-1.35, 2.38, 18.71], [-1.35, 5.48, 7.56], [-2.71, 6.26, 9.72], [-2.71, 4.69, 11.92], [-1.36, 5.48, 14.19], [-2.72, 6.27, 16.42], [5.39, 4.68, 18.59], [4.07, 0.78, 7.56], [2.71, 1.56, 9.72], [2.71, -0.0, 11.92], [4.08, 0.77, 14.16], [2.71, 1.56, 16.27], [2.71, 0.04, 18.58], [2.71, 3.13, 7.56], [1.36, 3.91, 9.72], [1.36, 2.35, 11.92], [2.71, 3.13, 14.13], [1.35, 3.92, 16.27], [1.42, 2.39, 18.47], [1.36, 5.48, 7.56], [0.0, 6.26, 9.72], [-0.0, 4.69, 11.92], [1.35, 5.5, 14.16], [0.01, 6.27, 16.42], [0.03, 4.68, 18.59], [6.78, 0.78, 7.56], [5.42, 1.56, 9.72], [5.42, -0.0, 11.92], [6.77, 0.78, 14.15], [5.44, 1.56, 16.4], [1.33, 7.03, 18.71], [5.42, 3.13, 7.56], [4.07, 3.91, 9.72], [4.07, 2.35, 11.92], [5.44, 3.13, 14.16], [4.07, 3.92, 16.27], [4.0, 2.39, 18.47], [4.07, 5.48, 7.56], [2.71, 6.26, 9.72], [2.71, 4.69, 11.92], [4.07, 5.5, 14.16], [2.71, 6.28, 16.4], [2.71, 4.63, 18.47], [-1.35, 3.14, 30.84], [4.75, 1.96, 30.33], [4.75, 4.31, 29.51], [-1.35, 3.14, 28.59], [4.74, 1.96, 27.8], [4.75, 4.31, 27.01], [-1.35, 3.14, 26.16], [4.73, 1.97, 25.35], [4.73, 4.3, 24.51], [-1.35, 3.14, 23.74], [4.72, 1.98, 22.86], [4.7, 4.29, 21.97], [-1.35, 3.15, 21.39], [5.01, 1.81, 20.5], [2.71, 3.14, 30.84], [0.68, 1.96, 30.33], [0.68, 4.31, 29.51], [2.71, 3.14, 28.59], [0.68, 1.96, 27.8], [0.68, 4.31, 27.01], [2.71, 3.14, 26.16], [0.69, 1.97, 25.35], [0.7, 4.3, 24.51], [2.71, 3.14, 23.63], [0.7, 1.98, 22.86], [0.72, 4.28, 21.97], [2.71, 3.13, 20.88], [0.42, 1.81, 20.5], [-3.38, 6.66, 30.84], [2.71, 5.48, 30.33], [6.78, 0.79, 29.51], [-3.39, 6.66, 28.59], [2.71, 5.48, 27.8], [6.78, 0.79, 27.01], [-3.38, 6.66, 26.16], [2.71, 5.47, 25.35], [6.78, 0.79, 24.62], [-3.38, 6.65, 23.74], [2.71, 5.46, 22.86], [6.78, 0.79, 22.24], [-3.38, 6.65, 21.39], [2.71, 5.78, 20.5], [0.68, 6.66, 30.84], [-1.35, 5.48, 30.33], [2.71, 0.79, 29.51], [0.68, 6.66, 28.59], [-1.35, 5.48, 27.8], [2.71, 0.79, 27.01], [0.68, 6.66, 26.16], [-1.35, 5.48, 25.34], [2.71, 0.81, 24.51], [0.67, 6.65, 23.74], [-1.35, 5.48, 22.84], [2.71, 0.84, 21.97], [0.67, 6.65, 21.39], [-1.35, 5.48, 20.5]], "relaxed_positions_A": [[1.36, 0.78, 7.56], [0.0, 1.56, 9.72], [0.0, 0.0, 11.92], [1.35, 0.77, 14.15], [-0.02, 1.55, 16.38], [-4.05, 7.04, 18.7], [0.0, 3.13, 7.56], [-1.35, 3.91, 9.72], [-1.36, 2.35, 11.92], [-0.01, 3.12, 14.15], [-1.35, 3.91, 16.4], [-1.36, 2.37, 18.69], [-1.35, 5.48, 7.56], [-2.71, 6.26, 9.72], [-2.71, 4.69, 11.92], [-1.35, 5.47, 14.17], [-2.72, 6.26, 16.4], [5.39, 4.69, 18.58], [4.07, 0.78, 7.56], [2.71, 1.56, 9.72], [2.71, 0.0, 11.92], [4.08, 0.77, 14.15], [2.71, 1.55, 16.28], [2.7, 0.03, 18.58], [2.71, 3.13, 7.56], [1.36, 3.91, 9.72], [1.36, 2.35, 11.92], [2.72, 3.12, 14.13], [1.35, 3.92, 16.29], [1.41, 2.38, 18.47], [1.36, 5.48, 7.56], [0.0, 6.26, 9.72], [0.0, 4.69, 11.92], [1.36, 5.49, 14.15], [0.0, 6.26, 16.4], [0.01, 4.69, 18.57], [6.78, 0.78, 7.56], [5.42, 1.56, 9.72], [5.42, 0.0, 11.92], [6.78, 0.78, 14.14], [5.44, 1.56, 16.38], [1.33, 7.04, 18.69], [5.42, 3.13, 7.56], [4.07, 3.91, 9.72], [4.07, 2.35, 11.92], [5.44, 3.12, 14.15], [4.08, 3.92, 16.29], [4.0, 2.39, 18.46], [4.07, 5.48, 7.56], [2.71, 6.26, 9.72], [2.71, 4.69, 11.92], [4.08, 5.48, 14.15], [2.71, 6.28, 16.38], [2.71, 4.64, 18.47], [-1.36, 3.14, 30.88], [4.73, 1.97, 30.37], [4.73, 4.31, 29.55], [-1.37, 3.14, 28.63], [4.73, 1.97, 27.84], [4.73, 4.31, 27.05], [-1.36, 3.14, 26.2], [4.72, 1.98, 25.38], [4.71, 4.3, 24.49], [-1.36, 3.15, 23.78], [4.72, 1.98, 22.9], [4.67, 4.28, 21.96], [-1.37, 3.15, 21.42], [5.01, 1.8, 20.51], [2.7, 3.14, 30.88], [0.67, 1.97, 30.37], [0.67, 4.31, 29.55], [2.7, 3.14, 28.63], [0.67, 1.97, 27.84], [0.67, 4.31, 27.05], [2.7, 3.14, 26.2], [0.68, 1.98, 25.38], [0.7, 4.3, 24.48], [2.7, 3.14, 23.64], [0.68, 1.98, 22.9], [0.73, 4.28, 21.95], [2.7, 3.14, 20.75], [0.39, 1.81, 20.51], [-3.4, 6.66, 30.88], [2.7, 5.49, 30.37], [6.76, 0.79, 29.55], [-3.4, 6.66, 28.63], [2.7, 5.49, 27.84], [6.76, 0.79, 27.05], [-3.4, 6.66, 26.2], [2.7, 5.47, 25.38], [6.76, 0.8, 24.64], [-3.39, 6.65, 23.78], [2.7, 5.47, 22.9], [6.77, 0.79, 22.27], [-3.38, 6.65, 21.43], [2.7, 5.8, 20.51], [0.67, 6.66, 30.88], [-1.37, 5.49, 30.37], [2.7, 0.79, 29.55], [0.67, 6.66, 28.63], [-1.37, 5.49, 27.84], [2.7, 0.79, 27.05], [0.67, 6.66, 26.2], [-1.36, 5.49, 25.37], [2.7, 0.83, 24.49], [0.66, 6.65, 23.78], [-1.37, 5.49, 22.87], [2.7, 0.86, 21.96], [0.66, 6.66, 21.43], [-1.36, 5.48, 20.51]], "largest_force_eV_per_A": 0.04}, "run_times": ["structure search with the learned potential PET-MAD and D3 (110 atoms): 155 s on 16 vCPUs (AMD EPYC).", "r²SCAN+rVV10 relaxation of a slab in our DFT code, 5 runs (54 to 110 atoms): 46 to 314 s each on 16 vCPUs (Intel Xeon).", "r²SCAN+rVV10 single point of a slab in our DFT code, 2 runs (110 atoms): 293 to 304 s each on 60 vCPUs (Intel Xeon).", "r²SCAN+rVV10 single point of a slab in our DFT code, 3 runs (54 to 56 atoms): 93 to 113 s each on 16 vCPUs (Intel Xeon)."]}